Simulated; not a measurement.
{"formula": "Ba2LaBiO6", "space_group": "R-3", "property": "relaxed structure and formation energy", "method": {"name": "r²SCAN", "program": "dft", "known_error": "On oxides and halides in our tests, it missed measured formation enthalpies by 0.07 eV per atom and volumes by 1% on average. Its competing phases and elements may have used any of our builds. Put on one zero, their energies agreed within 0.13 meV per atom in nine of ten, but about one magnetic run in fifty ended in another state."}, "notes": ["A learned potential took the relaxation's first steps, and DFT finished it. No distortion of lower symmetry was looked for, except any that an order of spins or orbitals brings, so the crystal may be unstable against one.", "The values with spin–orbit coupling rest on a further run, with no atom moved. All the others leave it out. In our tests on four compounds of Pb, formation energies lay 0.12 eV per atom below measured enthalpies on average without the coupling, and 0.03 below with it.", "The hull is built from a list of measured and predicted phases of these elements, in the same method. Most of those were relaxed by a learned potential and then loosely by DFT, which in a few left the potential's cell as it was.", "Without spin–orbit coupling, which lowers free atoms of Tl, Pb, Bi and Po, the cohesive energy is too high.", "Through its 9 O, Ba shares faces with 1 La and 1 Bi, edges with 6 Ba, 3 La and 3 Bi, and corners with 6 Ba. Through its 6 O, La shares faces with 2 Ba, edges with 6 Ba, and corners with 6 Bi. Through its 6 O, Bi shares faces with 2 Ba, edges with 6 Ba, and corners with 6 La.", "The formation energy is relative to bcc Ba, double hcp La, rhombohedral Bi and O₂ molecules.", "The gap in r²SCAN is typically 20 to 30% too narrow, by our tests."], "values": {"formation_energy_eV_per_atom": -2.599, "energy_above_hull_meV_per_atom": 0, "cohesive_energy_eV_per_atom": 5.33, "band_gap_eV": 2.78, "gap_is_direct": false, "least_direct_gap_eV": 2.81, "density_g_per_cm3": 7.0, "volume_Å3_per_atom": 17.06, "magnetic_order": "none", "formation_energy_with_spin_orbit_eV_per_atom": -2.553, "band_gap_with_spin_orbit_eV": 2.72, "least_direct_gap_with_spin_orbit_eV": 2.85, "dimensions_of_bonding": 3, "is_polar": false, "nearest_neighbours_Å": {"Bi–O": 2.11, "La–O": 2.37, "Ba–O": 2.73}, "neighbours": {"Ba": "9 O (3 at 2.73, 3 at 3.04 and 3 at 3.20 Å) [3 more O at 3.54 Å]", "La": "6 O at 2.37 Å [LaO₆ octahedron]", "Bi": "6 O at 2.11 Å [BiO₆ octahedron]", "O": "1 Bi at 2.11 Å, 1 La at 2.37 Å and 3 Ba (1 at 2.73, 1 at 3.04 and 1 at 3.20 Å)"}, "shortest_distances_of_other_pairs_Å": {"Ba–Bi": 3.72, "Ba–La": 3.81}, "lowest_mixture_of_other_formulas": [{"formula": "Ba4Bi2O9", "space_group": "P-1", "share_of_atoms": 0.75, "formation_energy_eV_per_atom": -2.152, "structure_is_by_analogy": true}, {"formula": "La2O3", "space_group": "P-3m1", "share_of_atoms": 0.25, "formation_energy_eV_per_atom": -3.683, "structure_is_from": "the Materials Project"}], "energy_above_that_mixture_meV_per_atom": -64}, "measured": ["Measured on Ba2LaBiO6 (C2/m): band gap 1.6 eV (optical absorption).", "Measured on Ba2LaBiO6 (monoclinic double perovskite, C2/m): optical gap 1.77 eV (powder, diffuse reflectance)."], "structure": {"cell": {"a": 6.264, "c": 15.058}, "sites": [["Ba", "6c", 0, 0, 0.2532], ["La", "3a", 0, 0, 0], ["Bi", "3b", 0, 0, 0.5], ["O", "18f", 0.0236, 0.4466, 0.2471]], "relaxed_in": "r²SCAN", "before_relaxation": {"source": "a guess, made by putting other elements into another crystal's structure, and relaxing or resizing it with learned potentials", "space_group": "R-3", "cell": {"a": 6.238, "c": 15.126}, "sites": [["Ba", "6c", 0, 0, 0.2517], ["La", "3a", 0, 0, 0], ["Bi", "3b", 0, 0, 0.5], ["O", "18f", 0.022, 0.4473, 0.2466]]}}, "notes_on_the_results": {"notes": ["Another structure of this formula, one from the Materials Project in space group C2/m, lies 1 meV per atom below the crystal, which counts as a tie, and has nearly the same volume.", "The relaxed crystal is itself among the listed phases, one built by analogy with a form of Ba₂LuBiO₆.", "No moments survive from a start with parallel spins.", "The band gap is indirect, from the zone-boundary point k = (0, 0, 1.5) to the zone-boundary point k = (0, 0.5, 1). The least direct gap lies at the zone-boundary point k = (0, 0.5, 1). Here k is in the reciprocal axes of the conventional cell."]}, "run_times": {"relaxation_and_ground_state": ["The learned potential PET-MAD, first guess at the structure, which DFT may not use (10 atoms): 13 s on 4 vCPUs (AMD EPYC).", "r²SCAN single point, 3 runs (10 atoms): from 7 s (50 k-points) to 12 s (6×6×6 k-mesh) on 4 vCPUs (AMD EPYC), summing to 28 s.", "r²SCAN relaxation (10 atoms, 4×4×4 k-mesh, 5 steps): 13 s on 4 vCPUs (AMD EPYC).", "r²SCAN single point with band energies, 3 runs (10 atoms, 4×4×4 k-mesh): from 8 s (bands at 15 k-points) to 14 s (bands at 80 k-points) on 4 vCPUs (AMD EPYC), summing to 33 s.", "r²SCAN+SOC single point with band energies (10 atoms, 50 k-points, bands at 8 k-points): 8 s on 16 vCPUs (AMD EPYC).", "Together these used 7.9 vCPU-minutes."]}}